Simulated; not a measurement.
{"formula": "Hf4Mn3Ni", "space_group": "P2/m", "property": "magnetic ground state among collinear orders", "method": {"name": "r²SCAN", "program": "dft", "known_error": "On metals of V to Ni other than oxides and halides in our tests, it told rightly whether a magnet has a net moment or is an antiferromagnet in 82 of 96, made strong magnets' net moments 14% too large on average, and gave moments to 13 of 22 that have no magnetic order. Its competing phases and elements may have used any of our builds. Put on one zero, their energies agreed within 0.13 meV per atom in nine of ten, but about one magnetic run in fifty ended in another state."}, "notes": ["The moments are spins alone, and a site's is that within a sphere whose radius is about 0.4 of its atom's shortest bond.", "A label such as Hf3 counts that element's sites, in the structure's order.", "The values with spin–orbit coupling rest on a further run, with no atom moved and the spins started along c. All the others leave it out.", "Plain r²SCAN's moments in the antiferromagnetic metals that we tested were about right where the measured ones are large, but 1 to 2 μB too high where those are about 2 μB or less. Plain r²SCAN also gives moments, small or large, to many metals that have no magnetic order.", "r²SCAN's large moments on Mn made several metals' volumes over 5% too large in our tests."], "caution": "Some of these results are doubtful; see the notes after them.", "values": {"magnetic_order": "antiferromagnetic", "kind_of_order_is_decided_in_this_method": true, "net_moment_μB_per_formula_unit": 0.0, "site_moments_μB": {"Hf3": [0.23, -0.23], "Mn1": [3.44, -3.44], "Mn2": [3.25, -3.25], "Ni": [0.52, -0.52]}, "with_spin_orbit": {"sizes_of_spin_moments_μB": {"Hf": {"from": 0.0, "to": 0.22}, "Mn": {"from": 3.25, "to": 3.43}, "Ni": 0.51}}, "without_it_on_the_same_k_points": {"sizes_of_spin_moments_μB": {"Hf": {"from": 0.0, "to": 0.23}, "Mn": {"from": 3.25, "to": 3.43}, "Ni": 0.51}}, "list_of_orders": [{"order": "parallel spins", "energy_meV_per_magnetic_atom": 0}, {"order": "spins opposed in none of the Mn1–Mn2 pairs at 3.19 Å, none of the Mn1–Mn1 pairs at 3.23 Å and all of the Mn2–Mn2 pairs at 4.72 Å", "energy_meV_per_magnetic_atom": 35}, {"order": "the ground state's order (spins opposed in half of the Mn1–Mn2 pairs at 3.19 Å, none of the Mn1–Mn1 pairs at 3.23 Å and all of the Mn2–Mn2 pairs at 4.72 Å)", "energy_meV_per_magnetic_atom": 52}, {"order": "spins opposed in all of the Mn1–Mn2 pairs at 3.19 Å, none of the Mn1–Mn1 pairs at 3.23 Å and none of the Mn2–Mn2 pairs at 4.72 Å", "energy_meV_per_magnetic_atom": 142}]}, "structure": {"cell": {"a": 4.77, "b": 3.106, "c": 9.435, "beta": 97.51}, "sites": [["Hf", "1a", 0, 0, 0], ["Hf", "1c", 0, 0, 0.5], ["Hf", "2m", 0.468, 0, 0.2617], ["Mn", "1e", 0.5, 0.5, 0], ["Mn", "2n", 0.0616, 0.5, 0.7605], ["Ni", "1h", 0.5, 0.5, 0.5]], "relaxed_in": "r²SCAN", "starting_structure": "a calculated one from the Alexandria database"}, "ground_state": {"method": "r²SCAN", "program": "dft", "energy_above_hull_meV_per_atom": 138}, "notes_on_the_results": {"notes": ["By their coarse meshes of k-points, the list's energies can be several meV off.", "The crystal's relaxation began in space group Pmmm with 8 atoms in the primitive cell, and didn't keep that symmetry.", "Spins are parallel out to 3.39 Å, and opposed in all of the Mn2–Ni pairs at 3.43 Å and in all of the Mn1–Mn2 pairs at 3.72 Å. The spins form alternating (1 0 −2) layers, 3.6 Å apart.", "This is the lowest state found from 29 collinear starts. The list's distances and energies, per Mn or Ni atom, are from rougher runs with fewer k-points, on one structure from earlier in the search, far from the final one. With the two compared states relaxed and with the full k-points, this state lies 5.5 meV per Mn or Ni atom below parallel spins. The list leaves out further states, from +58 up.", "This order ends lower than in the list, after a relaxation that strains the crystal by up to 9.9% and shifts atoms by up to 0.28 Å."]}}